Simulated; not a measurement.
{"property": "adsorption energy", "adsorbate": "TiF4", "adsorbate_name": "titanium tetrafluoride", "adsorbate_formula": "F4Ti", "surface": "bare Rh(111)", "series": ["Adsorption of compounds of Ti on bare Rh(111), changing the ligands", "Adsorption of the compounds MF4 on bare Rh(111), changing the central atom M", "Adsorption of TiF4 on the close-packed faces of bare metals, changing the metal"], "definition": "The energy of the slab with one adsorbate, less those of the relaxed clean slab and the free adsorbate, so that a negative one means binding. It has no zero-point, thermal or spin–orbit term.", "method": "Plane-wave PAW DFT, with a dipole correction and Gaussian smearing of 0.2 eV, extrapolated to none. r²SCAN+rVV10 relaxed the slabs at a cutoff of 570 eV with a shifted 2×2 mesh, and their energies are single points with a Γ-centred 3×3 mesh. rev-vdW-DF2 and vdW-DF2 each relaxed the lowest structure and its references again, with no search of its own (so a looser form may be lower in it) and with the slab scaled to its own lattice, at 510 eV (570 for vdW-DF2). The free adsorbate is in a box, at Γ with 0.01 eV of smearing. The DFT code's cutoffs are the middle of a smooth edge, and its single points have its search for lower electronic states. The slab's runs have no spin, though r²SCAN+rVV10 would lower the clean one's free energy at this smearing by 0.10 eV by making it magnetic, which is probably an artefact.", "slab": "The slab was cut from the bulk crystal, with 4 atomic layers. The lowest 2 are held at the bulk's places. Its cell has 64 Rh, and one adsorbate on one side, which is 1.01 per nm².", "search": "The learned potential PET-MAD with D3 and another learned potential proposed poses from 208 starts and 48 further moves. DFT took a few steps in 10 trials, and went on to relax 4. The search was for the whole molecule, and didn't look for its reactions, whose products may lie much lower. Starts were put in contact, so a barrier may lie between the gas and a structure here.", "known_errors": "Against 16 measured energies of NH₃ and small organic molecules on Cu, Ag, Au and Pt, r²SCAN+rVV10 failed our check. It missed them by 0.22 eV on average (31% of their mean), always binding too strongly, and changes between like cases by 0.22 eV (42%). The other methods' errors in the energies were 11% in rev-vdW-DF2, 34% in vdW-DF2 and 55% in RPBE (4 cases). None of those adsorbates had F or Ti. Against the RPA on its own structures, on Cu, Ru, Mo and TiN, r²SCAN+rVV10 bound molecules more strongly by 0.42 eV on average (44%, in 38 cases), and atoms and radicals by 0.45 eV (12%, in 17). rev-vdW-DF2 did so by 21% and 13%. In 70 random cases, two searches that were at least as thorough as this one differed by over 0.05 eV in five (by up to 1.2 eV, or about 50%), and in a sixth only one of them found a minimum with the molecule whole. So a lower structure is missed in a few per cent or more. In 25 cases, 1.3 to 2 times the area moved the energy by 0.02 eV on average (1%), and 0.19 at most. On ten metallic faces two more held layers moved CO's and O's energies by 0.06 eV on average (2%), and by 0.13 at most.", "adsorption_energy_eV": {"r²SCAN+rVV10": -0.92, "rev-vdW-DF2": -0.36, "vdW-DF2": -0.18}, "agreement": "The 3 functionals agree on the sign. They span 0.74 eV, or 80% of r²SCAN+rVV10's value.", "in_r²SCAN+rVV10": {"geometry": {"about": "A bond here is a distance within 0.4 Å of the sum of two covalent radii, or 0.3 Å with H.", "binding": "Its Ti is bonded to 1 Rh of the surface; 3 of its F are each bonded to 1 Rh of the surface.", "bonds_to_the_surface": {"adsorbate Ti (which had bonds to 4 F) to surface Rh": {"ang": [2.4], "bond_index_ICOBI": [0.85]}, "adsorbate F (which had bonds to 1 Ti) to surface Rh": {"ang": [2.18, 2.19, 2.19], "bond_index_ICOBI": [0.16, 0.16, 0.16]}}, "height_of_its_lowest_F_over_the_outermost_Rh_ang": 2.18, "its_most_changed_bonds_free_and_adsorbed_ang": {"Ti–F": [[1.748, 1.919], [1.748, 1.916], [1.748, 1.886], [1.748, 1.762]]}, "largest_move_in_the_slab_but_for_H_ang": {"Rh": 0.08}, "shortest_distance_to_its_periodic_images_ang": 7.65}, "parts_of_the_energy_eV": {"straining_the_slab": 0.11, "straining_the_adsorbate": 2.65, "joining_the_two_in_those_shapes": -3.68}, "rVV10's_term_within_the_whole_eV": -0.44, "bader_charges_e": {"net_on_the_adsorbate's_atoms": -0.49, "at_its_closest_bonds_before_and_after": {"adsorbate Ti (which had bonds to 4 F)": [2.42, 2.18], "adsorbate F (which had bonds to 1 Ti)": [-0.61, -0.67], "surface Rh": [-0.06, -0.32]}}, "dipole_of_the_free_adsorbate_debye": 0.0, "work_function_clean_and_covered_eV": [5.23, 5.82], "d_band_centre_of_the_clean_site_from_the_fermi_level_eV": {"Rh": -1.91}, "vibrations": {"about": "Harmonic and unscaled. The slab is fixed but for atoms bonded to the adsorbate (unless 6.5 or more times as heavy as their partner), so some modes are partly the slab's. The zero-point change is with all of it fixed. The adsorbed list has only modes with over 12% of their kinetic energy on the adsorbate. Modes against the surface are rough, and those under 100 cm⁻¹ aren't listed.", "free_per_cm": [801, 798, 798, 707, 214, 213, 213, 188, 188], "adsorbed_per_cm": [737, 531, 497, 434, 323, 289, 258, 250, 228, 202, 161, 158, 150, 133, 130, 124], "change_of_zero_point_energy_on_adsorption_eV": 0.0}, "other_relaxed_structures": [{"binding": "Its Ti is bonded to 1 Rh of the surface; 2 of its F are each bonded to 1 Rh of the surface.", "closest_bonds": ["adsorbate Ti (which had bonds to 4 F) to surface Rh, 2.44 Å", "adsorbate F (which had bonds to 1 Ti) to surface Rh, 2.21 Å"], "energy_from_the_same_zero_eV": -0.68}, {"binding": "3 of its F are each bonded to 1 Rh of the surface.", "closest_bonds": ["adsorbate F (which had bonds to 1 Ti) to surface Rh, 2.31 Å", "adsorbate F (which had bonds to 1 Ti) to surface Rh, 2.31 Å"], "energy_from_the_same_zero_eV": -0.66}], "structure": {"about": "In Å, from the slab's nearest atom, with z along the outward normal.", "cell_ang": [[10.714, 0.0, 0.0], [-5.357, 9.279, 0.0], [0.0, 0.0, 23.0]], "adsorbate": ["Ti 0.92 -1.63 2.22", "F -0.01 0.00 2.18", "F 1.53 -2.67 3.51", "F 2.48 -0.51 2.16", "F -0.82 -2.42 2.17"], "nearest_atoms_of_the_slab": ["Rh 0.00 0.00 0.00", "Rh 2.74 -0.07 0.03", "Rh -1.31 -2.40 0.03", "Rh 1.40 -2.42 0.00", "Rh 4.07 -2.40 -0.03", "Rh 0.05 -4.72 -0.04", "Rh -1.32 2.28 -0.04", "Rh -2.67 -0.05 -0.04", "Rh 1.38 2.28 -0.04", "Rh -2.65 -4.71 -0.04", "Rh 5.40 -0.06 -0.03", "Rh -3.99 -2.39 -0.03", "Rh 4.06 2.26 -0.04"]}}, "as_the_other_functionals_relaxed_it": {"rev-vdW-DF2": {"lattice_longer_by_percent": 0.6, "bond_from_its_Ti_to_Rh_ang": 2.45}, "vdW-DF2": {"lattice_longer_by_percent": 4.3, "bond_from_its_Ti_to_Rh_ang": 2.51}}, "orbital_levels_from_the_vacuum_eV": {"about": "An empty level within 1.2 eV of the vacuum is left out.", "r²SCAN+rVV10": {"free_adsorbate": {"highest_filled": -10.9, "lowest_empty": -3.96}}}, "runs_below": "They are those on the slab with its adsorbate, and any that ran out of memory. The references' had like inputs, and are left out with their warnings. The first steps were stopped after six on purpose, which the DFT code can call a failure.", "run_times": ["relaxations with a learned potential, and not DFT (69 atoms): 9 s on one shared H100.", "search for poses with the learned potential PET-MAD-S 1.6.0 and D3 (69 atoms): 757 s on 16 vCPUs (AMD EPYC).", "r²SCAN+rVV10 first steps from several poses in the DFT code, 3 runs (69 atoms): 270 to 1,187 s each on 8 vCPUs (AMD EPYC, Intel Xeon).", "r²SCAN+rVV10 relaxation (69 atoms): 134 s on 8 vCPUs (AMD EPYC).", "r²SCAN+rVV10 forces at displaced structures, for vibrations, in the DFT code (69 atoms): 6,252 s on 8 vCPUs (Intel Xeon).", "r²SCAN+rVV10 single point, 3 runs (69 atoms): 346 to 1,084 s each on 8 vCPUs (AMD EPYC, Intel Xeon).", "rev-vdW-DF2 relaxation (69 atoms): 301 s on 8 vCPUs (Intel Xeon).", "rev-vdW-DF2 single point (69 atoms): 199 s on 8 vCPUs (Intel Xeon).", "vdW-DF2 relaxation (69 atoms): 579 s on 8 vCPUs (Intel Xeon).", "vdW-DF2 single point (69 atoms): 215 s on 8 vCPUs (Intel Xeon)."]}